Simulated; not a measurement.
{"formula": "Nd(IO3)3", "space_group": "P2_1/c", "property": "point defect", "of": {"defect": "Eu on Nd's site"}, "method": {"name": "HSE06 supercell at one k-point, with the atoms held where r²SCAN left them after a search in PBEsol, and corrected for its size", "program": "VASP 6.6.1, with our DFT code for the band gap and the permittivities, and pydefect 0.10.1 for the correction", "known_error": "Levels of a 4f shell weren't checked against measurement, but in r²SCAN Eu's lay 1.1 and 2.9 eV nearer the valence band, in two crystals, than an empirical model of spectra puts them."}, "notes": ["Charges from +2 to −2 were calculated, in a supercell of 104 atoms whose images lie 10.7 Å apart. There, at one mean-value k-point, away from Γ, VASP relaxed 19 defect structures with PBEsol, and then, with r²SCAN, the best at each charge that the defect held. A relaxation stops, often at its first step in the second functional, once it is predicted to gain under 4 meV more in the first or 8 meV in the second, and that gain is counted. One that runs out of steps may have up to 50 meV left. The size correction (after Kumagai and Oba) uses a static permittivity of 8.8 to 15.2 by axis.", "Each charge's spin was set by Hund's rule. An electron that might trap itself beside it wasn't sought.", "The remaining notes are on the crystal's structure and ground state.", "Nd is calculated as trivalent, with its 4f electrons held in the core, so their moment and levels are left out. Its PAW file is pslibrary's, regenerated with an added f projector that was set by agreement with VASP.", "The gap in r²SCAN is usually too narrow, but the 4f levels that are left out, above all Pr's and Tb's, can really lie inside a wide gap, and make the real one narrower still.", "The ground state's values with spin–orbit coupling are our DFT code's without it, plus the changes that VASP finds in r²SCAN, since our DFT code can't add it with our PAW files that hold 4f electrons in the core."], "caution": "Some of these results are doubtful; see the notes after them.", "structure": {"cell": {"a": 8.866, "b": 5.947, "c": 16.839, "beta": 114.56}, "sites": [["Nd", "4e", 0.1396, 0.2313, 0.0996], ["I", "4e", 0.0703, 0.1863, 0.3507], ["I", "4e", 0.3591, 0.6393, 0.5225], ["I", "4e", 0.4168, 0.5916, 0.801], ["O", "4e", 0.0609, 0.0528, 0.703], ["O", "4e", 0.0931, 0.0894, 0.458], ["O", "4e", 0.0952, 0.609, 0.67], ["O", "4e", 0.1349, 0.5975, 0.4911], ["O", "4e", 0.3338, 0.5892, 0.8829], ["O", "4e", 0.3428, 0.1834, 0.2548], ["O", "4e", 0.3595, 0.0859, 0.9471], ["O", "4e", 0.3702, 0.5003, 0.1329], ["O", "4e", 0.4028, 0.0304, 0.1194]], "relaxed_in": "r²SCAN", "starting_structure": "a calculated one from the Materials Project"}, "values": {"stable_charges": null, "transition_levels": null}, "ground_state": {"method": "r²SCAN", "program": "our DFT code", "energy_above_hull_meV_per_atom": 0, "magnetic_order_without_4f_moments": "none"}, "notes_on_the_results": {"notes": ["VASP then ran HSE06 on four of the defect's structures and on the perfect cell, with the atoms held. Those are the states that were stable in r²SCAN or might become so, with any other spin that lay lowest in PBEsol but that neither of the two could hold, and the hybrid hasn't tested any other charge. The valence-band top is the perfect cell's highest level, moved by r²SCAN's step from its k-point to the true top, and the gap of 4.9 eV is HSE06's by our DFT code. These values leave out spin–orbit coupling, which narrows the ground state's gap by 0.09 eV. The 4f electrons of Nd are held in the core, so any band edge, level or trapping that they would bring is left out.", "Its levels in HSE06 aren't settled, since not every run finished soundly.", "Counting from the valence-band top, the study from r²SCAN's energies, in the same gap, has (0/−1) at 3.21 eV.", "These further numbers aren't settled. By HSE06's own states, at 0 and −1, (0/−1) lies 1.26 eV below the conduction-band bottom."]}, "run_times": {"this_property": ["Our DFT code, r²SCAN single point (52 atoms, 12 k-points): 10 s on 16 vCPUs (AMD EPYC).", "Our DFT code, HSE06 single point with band energies (52 atoms, 8 k-points, bands at 2 k-points): 5.0 min on 32 vCPUs (Intel Xeon).", "Our DFT code, r²SCAN single point with band energies (52 atoms, 30 k-points, bands at 4 k-points): 18 s on 16 vCPUs (Intel Xeon).", "Our DFT code, r²SCAN DFPT Γ-point phonons, permittivity and Born charges with their ground state (52 atoms, 12 k-points, 48-point k-mesh for the field's response in a reduced basis): 86 min on 16 vCPUs (AMD EPYC).", "pydefect, finite-size charge corrections, 20 runs: 2 to 4 s each on 4 vCPUs, summing to 52 s.", "Its runs, timed or not, include those on the perfect crystal, and the semilocal search for the defect's structures."]}}